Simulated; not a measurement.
{"material": "amorphous Si₀.₈Sc₀.₂O₁.₉ on Si", "family": "amorphous insulators on silicon, germanium and other cubic channels", "design": {"channel": "Si", "host": "Si", "guest": "Sc", "share": 0.2, "nitrogen": 0}, "what": "one periodic stack of amorphous Si₀.₈Sc₀.₂O₁.₉ and Si(001), with two interfaces", "formula": "Sc8O92Si120", "method": "A stack is periodic, with two abrupt interfaces on Si(001), and has no native oxide, interlayer, hydrogen or fixed charge. The insulator has just enough extra anions to take the electrons of the faces' cut bonds. The insulator was melted and quenched between the faces by the learned potential PET-MAD, with every mass set to 25 u, under restraints that keep the channel whole, its back bonds free of anions, the anions apart and the film unpolarised. Then r²SCAN relaxed it for up to about eight steps at one k-point, with the channel's inner planes held, and lined up the two sides by the potentials at their atoms. The insulator's edges are medians over 6 cells of the glass alone, which PET-MAD quenched and r²SCAN relaxed. They are from PBE0 with 1/ε∞ of exact exchange, in one snapshot of PET-MAD's zero-point and 300 K vibrations. The channel's edges are HSE06's at r²SCAN's lattice, with the valence edge raised as spin–orbit coupling raises r²SCAN's. The code is our DFT code, but for the channel's lattice and spin–orbit shift and the glass's ε∞, which are VASP's.", "check_against_measurements": {"summary": "This method failed its check, against internal photoemission from one group on 12 channels and photoemission from seven groups on silicon. Between channels, a change in the insulator's conduction edge over the channel's valence edge was 0.68 eV off (root mean square), where 0.5 was allowed and predicting no change gives 0.70. A change of insulator was 0.69 eV off for electrons, against 0.64, and 0.87 for holes, against 0.92. Without silica, both were about twice as far off as predicting no change. Against internal photoemission, the conduction edges of insulators other than silica lay 0.5 eV too low on silicon, on average, and 0.5 eV too high on germanium. Barriers for holes were 0.7 eV too high on average, and Al₂O₃'s and HfO₂'s on silicon 0.9 to 2.3 eV too high. Nine of the alloy channels weren't compared, SiGe among them. The channel's gap, which the barrier for electrons subtracts, is unchecked, as are the density, the permittivity and the bonds.", "properties": {}}, "caveats": ["The potential feels no long-range field, and it sets where the ions near the interface end up, and so the interface's dipole. Melting eight pairs again in r²SCAN moved their mean barriers by up to 0.7 eV, and the standard errors leave that out.", "A stack has a gap if r²SCAN gives it over 0.3 eV at its one k-point. The others are averaged in, and the mean is unsound if they are the majority.", "By our own rule, a cell is partly crystallised if its cations' strongest Bragg peak is over half a perfect crystal's. Glassy ones have 0.15 to 0.4 of it, and some lie between.", "The hybrid's gaps of these glasses can miss those of real films by about 2 eV either way. Silica's is 9.9 eV against a measured 8.9 (Afanas'ev and Stesmans, 2000)."], "against_photoemission": "This very pair wasn't compared. In the check's SiO₂ on Si, the insulator's conduction edge over the channel's valence edge is 0.11 eV below the median of 3 series of measurements (whose values span 0.2 eV), and the barrier for holes is 1.13 eV above the median of 5 series of measurements (whose values span 0.5 eV). This design may miss by another amount.", "this_stack": {"electron_barrier_ev": 2.689, "hole_barrier_ev": 5.247, "r2scan_gap_at_one_k_point_ev": 1.171}, "mean_of_all_stacks": {"electron_barrier_ev": 2.913, "hole_barrier_ev": 5.023, "percent_with_a_gap": 100.0}, "partly_crystallised": false, "strongest_bragg_peak_of_the_cations": 0.177, "mean_atom_of_the_channel_faces": {"bonds_to_insulator_anions": 2.062, "bonds_to_insulator_cations": 0.062, "bonds_along_the_face": 0.0, "share_with_under_four_bonds": 0.0}, "largest_force_left_ev_angstrom": 0.139, "quench_ps": 13.8, "structure_from_learned_potential": {"lattice_angstrom": [[10.88, 0.0, 0.0], [0.0, 10.88, 0.0], [0.0, 0.0, 29.684]], "sites_fractional": [["Si", 0.0364, 0.0148, 0.4611], ["Si", 0.2299, 0.2352, 0.4548], ["Si", 0.9692, 0.4903, 0.46], ["Si", 0.2705, 0.7459, 0.4558], ["Si", 0.4623, 0.9674, 0.4634], ["Si", 0.7673, 0.2772, 0.4657], ["Si", 0.5232, 0.5242, 0.4585], ["Si", 0.7282, 0.7299, 0.4514], ["Si", 0.1188, 0.3824, 0.4146], ["Si", 0.3742, 0.1203, 0.4143], ["Si", 0.1269, 0.8659, 0.4133], ["Si", 0.3834, 0.6206, 0.4088], ["Si", 0.6279, 0.3741, 0.4152], ["Si", 0.8735, 0.1218, 0.421], ["Si", 0.6153, 0.8788, 0.4139], ["Si", 0.8688, 0.62, 0.4086], ["Si", 0.9953, 0.2487, 0.3696], ["Si", 0.2494, 0.9964, 0.367], ["Si", 0.9983, 0.7491, 0.3666], ["Si", 0.2485, 0.498, 0.3669], ["Si", 0.5003, 0.2485, 0.369], ["Si", 0.75, 0.0023, 0.3702], ["Si", 0.5018, 0.7522, 0.365], ["Si", 0.7455, 0.4943, 0.365], ["Si", 0.125, 0.125, 0.3207], ["Si", 0.375, 0.375, 0.3207], ["Si", 0.125, 0.625, 0.3207], ["Si", 0.375, 0.875, 0.3207], ["Si", 0.625, 0.125, 0.3207], ["Si", 0.875, 0.375, 0.3207], ["Si", 0.625, 0.625, 0.3207], ["Si", 0.875, 0.875, 0.3207], ["Si", 0.0, 0.0, 0.2749], ["Si", 0.25, 0.25, 0.2749], ["Si", 0.0, 0.5, 0.2749], ["Si", 0.25, 0.75, 0.2749], ["Si", 0.5, 0.0, 0.2749], ["Si", 0.75, 0.25, 0.2749], ["Si", 0.5, 0.5, 0.2749], ["Si", 0.75, 0.75, 0.2749], ["Si", 0.125, 0.375, 0.2291], ["Si", 0.375, 0.125, 0.2291], ["Si", 0.125, 0.875, 0.2291], ["Si", 0.375, 0.625, 0.2291], ["Si", 0.625, 0.375, 0.2291], ["Si", 0.875, 0.125, 0.2291], ["Si", 0.625, 0.875, 0.2291], ["Si", 0.875, 0.625, 0.2291], ["Si", 0.0, 0.25, 0.1833], ["Si", 0.25, 0.0, 0.1833], ["Si", 0.0, 0.75, 0.1833], ["Si", 0.25, 0.5, 0.1833], ["Si", 0.5, 0.25, 0.1833], ["Si", 0.75, 0.0, 0.1833], ["Si", 0.5, 0.75, 0.1833], ["Si", 0.75, 0.5, 0.1833], ["Si", 0.125, 0.125, 0.1374], ["Si", 0.375, 0.375, 0.1374], ["Si", 0.125, 0.625, 0.1374], ["Si", 0.375, 0.875, 0.1374], ["Si", 0.625, 0.125, 0.1374], ["Si", 0.875, 0.375, 0.1374], ["Si", 0.625, 0.625, 0.1374], ["Si", 0.875, 0.875, 0.1374], ["Si", 0.9981, 0.0034, 0.0928], ["Si", 0.2504, 0.251, 0.09], ["Si", 0.001, 0.5037, 0.0934], ["Si", 0.2499, 0.7475, 0.0934], ["Si", 0.5034, 0.0024, 0.0882], ["Si", 0.7519, 0.2464, 0.0905], ["Si", 0.5062, 0.4983, 0.0915], ["Si", 0.7426, 0.7551, 0.0899], ["Si", 0.1213, 0.3809, 0.047], ["Si", 0.3817, 0.1321, 0.042], ["Si", 0.1222, 0.8731, 0.0506], ["Si", 0.3778, 0.6261, 0.0485], ["Si", 0.6342, 0.3766, 0.0443], ["Si", 0.8861, 0.1304, 0.0437], ["Si", 0.6239, 0.8772, 0.0377], ["Si", 0.8774, 0.6309, 0.0492], ["Si", 0.9877, 0.2755, 0.9918], ["Si", 0.2604, 0.9793, 0.0072], ["Si", 0.9848, 0.7682, 0.0033], ["Si", 0.272, 0.4862, 0.0036], ["Si", 0.4873, 0.2865, 0.9957], ["Si", 0.787, 0.9814, 0.9963], ["Si", 0.4601, 0.7667, 0.9974], ["Si", 0.7864, 0.4862, 0.003], ["O", 0.4943, 0.9896, 0.9266], ["O", 0.1966, 0.1076, 0.6535], ["O", 0.7883, 0.6075, 0.7956], ["O", 0.9108, 0.7171, 0.5813], ["Si", 0.3425, 0.6581, 0.6707], ["O", 0.6144, 0.8323, 0.566], ["Sc", 0.0389, 0.3665, 0.7549], ["O", 0.4596, 0.9651, 0.609], ["O", 0.2606, 0.5948, 0.6323], ["O", 0.4823, 0.7106, 0.9458], ["Si", 0.5001, 0.4509, 0.7211], ["O", 0.6202, 0.5211, 0.7416], ["O", 0.0546, 0.5324, 0.5867], ["O", 0.7975, 0.5324, 0.5556], ["O", 0.0738, 0.52, 0.8964], ["O", 0.0472, 0.697, 0.9596], ["O", 0.4644, 0.4717, 0.505], ["O", 0.0241, 0.6129, 0.8212], ["O", 0.97, 0.3801, 0.8253], ["Sc", 0.8239, 0.2423, 0.8206], ["O", 0.2595, 0.7478, 0.7026], ["O", 0.6573, 0.792, 0.7984], ["O", 0.2205, 0.0528, 0.5611], ["O", 0.7929, 0.4158, 0.6564], ["O", 0.1324, 0.2683, 0.9684], ["O", 0.3032, 0.958, 0.8719], ["O", 0.1615, 0.8107, 0.8167], ["O", 0.9254, 0.1963, 0.9486], ["Si", 0.0371, 0.0568, 0.8645], ["O", 0.7433, 0.249, 0.8905], ["Si", 0.186, 0.1605, 0.9372], ["O", 0.9674, 0.1333, 0.681], ["Sc", 0.7145, 0.6983, 0.5449], ["O", 0.5931, 0.5075, 0.8907], ["O", 0.8036, 0.0006, 0.7221], ["Si", 0.1219, 0.8006, 0.7021], ["O", 0.8349, 0.8531, 0.6482], ["O", 0.6395, 0.0831, 0.5723], ["O", 0.0379, 0.4237, 0.6847], ["O", 0.8864, 0.8711, 0.9847], ["O", 0.2785, 0.232, 0.8093], ["Si", 0.4806, 0.8942, 0.656], ["O", 0.0774, 0.079, 0.8125], ["O", 0.447, 0.7496, 0.6505], ["O", 0.75, 0.0365, 0.9449], ["O", 0.0285, 0.9512, 0.5105], ["O", 0.2912, 0.2994, 0.4982], ["Si", 0.1032, 0.087, 0.6944], ["O", 0.4302, 0.3766, 0.7615], ["Si", 0.5513, 0.9648, 0.5649], ["Si", 0.1981, 0.1272, 0.7851], ["Si", 0.1108, 0.9445, 0.5565], ["O", 0.3592, 0.8611, 0.4697], ["O", 0.6961, 0.1175, 0.8138], ["Sc", 0.418, 0.5791, 0.8903], ["O", 0.8937, 0.6205, 0.6641], ["O", 0.1113, 0.1602, 0.8908], ["Si", 0.7235, 0.5825, 0.9056], ["O", 0.1165, 0.2639, 0.5964], ["Si", 0.8446, 0.1412, 0.7124], ["O", 0.2508, 0.5541, 0.9522], ["Si", 0.9001, 0.4836, 0.683], ["Si", 0.6193, 0.2258, 0.5593], ["Si", 0.7564, 0.8837, 0.693], ["Si", 0.4018, 0.9639, 0.7484], ["Si", 0.8217, 0.1438, 0.9166], ["O", 0.4809, 0.1474, 0.8564], ["O", 0.0543, 0.7259, 0.7426], ["Sc", 0.5707, 0.8346, 0.9057], ["O", 0.2194, 0.7259, 0.8962], ["Si", 0.74, 0.4857, 0.7709], ["O", 0.3786, 0.3893, 0.9885], ["Si", 0.6818, 0.3183, 0.6566], ["Si", 0.0398, 0.7428, 0.7963], ["Si", 0.5187, 0.8072, 0.8122], ["Si", 0.1382, 0.6252, 0.9265], ["Si", 0.1946, 0.8541, 0.8678], ["O", 0.2769, 0.0094, 0.7717], ["O", 0.5393, 0.9352, 0.8414], ["O", 0.3732, 0.4399, 0.8465], ["O", 0.4307, 0.8282, 0.77], ["O", 0.731, 0.2017, 0.6854], ["O", 0.8768, 0.3778, 0.4747], ["O", 0.1063, 0.947, 0.7125], ["O", 0.7006, 0.2513, 0.514], ["O", 0.246, 0.6588, 0.4984], ["O", 0.1948, 0.4326, 0.7771], ["O", 0.7307, 0.5539, 0.9589], ["Sc", 0.5754, 0.3168, 0.8846], ["O", 0.4774, 0.2683, 0.5514], ["O", 0.798, 0.7779, 0.4959], ["O", 0.5444, 0.2739, 0.9454], ["O", 0.4697, 0.7208, 0.8525], ["O", 0.1612, 0.8096, 0.5659], ["O", 0.9077, 0.8147, 0.8021], ["O", 0.4941, 0.9984, 0.5154], ["O", 0.864, 0.4638, 0.7374], ["O", 0.842, 0.5254, 0.8798], ["O", 0.068, 0.9212, 0.8838], ["O", 0.8993, 0.398, 0.9862], ["Si", 0.9275, 0.7427, 0.6357], ["O", 0.6176, 0.9037, 0.6769], ["Si", 0.3809, 0.3707, 0.5326], ["O", 0.8907, 0.2186, 0.7566], ["Si", 0.4009, 0.0605, 0.8949], ["O", 0.1804, 0.0302, 0.9638], ["O", 0.129, 0.1315, 0.469], ["O", 0.6254, 0.6302, 0.4771], ["O", 0.7125, 0.7275, 0.8979], ["O", 0.0635, 0.7766, 0.6531], ["Si", 0.562, 0.071, 0.8173], ["Sc", 0.1638, 0.4211, 0.6207], ["Sc", 0.2147, 0.6399, 0.5626], ["O", 0.709, 0.3776, 0.8054], ["O", 0.031, 0.0152, 0.5969], ["O", 0.3963, 0.9611, 0.6948], ["O", 0.3499, 0.8675, 0.9902], ["O", 0.1414, 0.1827, 0.7374], ["O", 0.8921, 0.0877, 0.8704], ["O", 0.3278, 0.1705, 0.9206], ["Si", 0.3186, 0.3779, 0.7993], ["O", 0.661, 0.2981, 0.604], ["O", 0.4064, 0.5512, 0.701], ["Si", 0.7872, 0.7493, 0.7801], ["O", 0.5039, 0.0597, 0.7675], ["Si", 0.9737, 0.5071, 0.855], ["O", 0.5551, 0.3641, 0.6812], ["Si", 0.1415, 0.1206, 0.6016], ["Si", 0.9365, 0.5758, 0.5568], ["O", 0.9989, 0.5691, 0.5063], ["O", 0.2979, 0.4442, 0.5687], ["O", 0.7778, 0.7678, 0.7265]]}, "structure_after_r2scan": {"lattice_angstrom": [[10.88, 0.0, 0.0], [0.0, 10.88, 0.0], [0.0, 0.0, 29.684]], "sites_fractional": [["Si", 0.0351, 0.0159, 0.4597], ["Si", 0.2275, 0.2349, 0.4537], ["Si", 0.9662, 0.4893, 0.4581], ["Si", 0.2688, 0.747, 0.4542], ["Si", 0.4604, 0.9664, 0.4625], ["Si", 0.7659, 0.2774, 0.4644], ["Si", 0.5211, 0.524, 0.4573], ["Si", 0.7268, 0.7302, 0.4499], ["Si", 0.1179, 0.3829, 0.4141], ["Si", 0.373, 0.1201, 0.4142], ["Si", 0.1251, 0.867, 0.4128], ["Si", 0.3818, 0.6209, 0.4083], ["Si", 0.6263, 0.374, 0.4148], ["Si", 0.8717, 0.1217, 0.4209], ["Si", 0.614, 0.8797, 0.4135], ["Si", 0.8673, 0.6204, 0.4077], ["Si", 0.9947, 0.2484, 0.3692], ["Si", 0.2491, 0.9959, 0.3666], ["Si", 0.9981, 0.749, 0.366], ["Si", 0.248, 0.4976, 0.3663], ["Si", 0.4993, 0.2476, 0.3685], ["Si", 0.7495, 0.0022, 0.3695], ["Si", 0.5013, 0.7518, 0.3646], ["Si", 0.7444, 0.4937, 0.3644], ["Si", 0.125, 0.125, 0.3207], ["Si", 0.375, 0.375, 0.3207], ["Si", 0.125, 0.625, 0.3207], ["Si", 0.375, 0.875, 0.3207], ["Si", 0.625, 0.125, 0.3207], ["Si", 0.875, 0.375, 0.3207], ["Si", 0.625, 0.625, 0.3207], ["Si", 0.875, 0.875, 0.3207], ["Si", 0.0, 0.0, 0.2749], ["Si", 0.25, 0.25, 0.2749], ["Si", 0.0, 0.5, 0.2749], ["Si", 0.25, 0.75, 0.2749], ["Si", 0.5, 0.0, 0.2749], ["Si", 0.75, 0.25, 0.2749], ["Si", 0.5, 0.5, 0.2749], ["Si", 0.75, 0.75, 0.2749], ["Si", 0.125, 0.375, 0.2291], ["Si", 0.375, 0.125, 0.2291], ["Si", 0.125, 0.875, 0.2291], ["Si", 0.375, 0.625, 0.2291], ["Si", 0.625, 0.375, 0.2291], ["Si", 0.875, 0.125, 0.2291], ["Si", 0.625, 0.875, 0.2291], ["Si", 0.875, 0.625, 0.2291], ["Si", 0.0, 0.25, 0.1833], ["Si", 0.25, 0.0, 0.1833], ["Si", 0.0, 0.75, 0.1833], ["Si", 0.25, 0.5, 0.1833], ["Si", 0.5, 0.25, 0.1833], ["Si", 0.75, 0.0, 0.1833], ["Si", 0.5, 0.75, 0.1833], ["Si", 0.75, 0.5, 0.1833], ["Si", 0.125, 0.125, 0.1374], ["Si", 0.375, 0.375, 0.1374], ["Si", 0.125, 0.625, 0.1374], ["Si", 0.375, 0.875, 0.1374], ["Si", 0.625, 0.125, 0.1374], ["Si", 0.875, 0.375, 0.1374], ["Si", 0.625, 0.625, 0.1374], ["Si", 0.875, 0.875, 0.1374], ["Si", 0.9972, 0.0026, 0.0926], ["Si", 0.2488, 0.2518, 0.0901], ["Si", 0.0021, 0.5027, 0.0932], ["Si", 0.2498, 0.7467, 0.0932], ["Si", 0.5025, 0.0008, 0.0881], ["Si", 0.7526, 0.2449, 0.0905], ["Si", 0.5056, 0.4984, 0.0917], ["Si", 0.743, 0.7538, 0.0896], ["Si", 0.1181, 0.3781, 0.0457], ["Si", 0.3761, 0.1283, 0.0424], ["Si", 0.1193, 0.8701, 0.0504], ["Si", 0.3749, 0.6221, 0.0478], ["Si", 0.6319, 0.375, 0.0449], ["Si", 0.8831, 0.1261, 0.0427], ["Si", 0.6211, 0.8735, 0.0365], ["Si", 0.8757, 0.6269, 0.0487], ["Si", 0.9861, 0.2712, 0.9929], ["Si", 0.2567, 0.9751, 0.0065], ["Si", 0.9825, 0.7644, 0.003], ["Si", 0.2714, 0.4813, 0.0026], ["Si", 0.4834, 0.2809, 0.9987], ["Si", 0.7845, 0.9757, 0.9961], ["Si", 0.4556, 0.7625, 0.9968], ["Si", 0.7841, 0.4816, 0.0027], ["O", 0.4868, 0.9823, 0.9263], ["O", 0.1904, 0.1038, 0.6527], ["O", 0.7683, 0.6107, 0.7958], ["O", 0.9104, 0.7186, 0.5788], ["Si", 0.3358, 0.6561, 0.6695], ["O", 0.6105, 0.8314, 0.5657], ["Sc", 0.0303, 0.3659, 0.7532], ["O", 0.4569, 0.9644, 0.6087], ["O", 0.2534, 0.5929, 0.6314], ["O", 0.4779, 0.7063, 0.9446], ["Si", 0.4928, 0.4473, 0.7193], ["O", 0.615, 0.5166, 0.7381], ["O", 0.0507, 0.5316, 0.5841], ["O", 0.7942, 0.5335, 0.555], ["O", 0.0682, 0.519, 0.8946], ["O", 0.0444, 0.6931, 0.959], ["O", 0.4613, 0.4738, 0.5043], ["O", 0.0114, 0.6058, 0.8186], ["O", 0.9671, 0.3733, 0.8243], ["Sc", 0.8179, 0.2397, 0.8194], ["O", 0.2533, 0.7457, 0.7015], ["O", 0.6503, 0.807, 0.791], ["O", 0.2173, 0.0509, 0.5606], ["O", 0.778, 0.4166, 0.6597], ["O", 0.1284, 0.2662, 0.9663], ["O", 0.2983, 0.9522, 0.8697], ["O", 0.1543, 0.8033, 0.8157], ["O", 0.9236, 0.1901, 0.9482], ["Si", 0.0325, 0.0539, 0.8634], ["O", 0.7389, 0.2429, 0.8903], ["Si", 0.1822, 0.157, 0.9365], ["O", 0.9601, 0.1299, 0.679], ["Sc", 0.7073, 0.696, 0.5426], ["O", 0.5864, 0.4959, 0.8915], ["O", 0.7977, 0.9971, 0.7204], ["Si", 0.1154, 0.7979, 0.7012], ["O", 0.8306, 0.8521, 0.6459], ["O", 0.6356, 0.084, 0.5724], ["O", 0.0274, 0.4215, 0.6828], ["O", 0.8847, 0.8665, 0.9833], ["O", 0.2708, 0.2326, 0.8073], ["Si", 0.4765, 0.8913, 0.6554], ["O", 0.0707, 0.0783, 0.8112], ["O", 0.44, 0.7475, 0.6492], ["O", 0.7473, 0.0287, 0.9438], ["O", 0.0282, 0.9485, 0.5089], ["O", 0.2887, 0.3, 0.4971], ["Si", 0.0954, 0.0842, 0.6932], ["O", 0.4224, 0.3771, 0.7603], ["Si", 0.5489, 0.9647, 0.5643], ["Si", 0.1907, 0.1268, 0.7836], ["Si", 0.108, 0.9427, 0.5551], ["O", 0.3575, 0.8602, 0.4703], ["O", 0.6918, 0.1132, 0.8131], ["Sc", 0.4146, 0.5751, 0.8896], ["O", 0.8866, 0.6177, 0.6598], ["O", 0.1097, 0.1546, 0.8895], ["Si", 0.7178, 0.5723, 0.9047], ["O", 0.1113, 0.2614, 0.5962], ["Si", 0.8371, 0.1382, 0.7103], ["O", 0.2474, 0.5479, 0.9506], ["Si", 0.8916, 0.4848, 0.682], ["Si", 0.6168, 0.2261, 0.5578], ["Si", 0.7534, 0.879, 0.6913], ["Si", 0.3952, 0.96, 0.7487], ["Si", 0.8194, 0.1385, 0.9167], ["O", 0.4767, 0.1413, 0.8566], ["O", 0.0486, 0.7216, 0.7414], ["Sc", 0.5729, 0.8304, 0.9074], ["O", 0.2142, 0.7219, 0.895], ["Si", 0.7331, 0.4873, 0.7691], ["O", 0.3782, 0.385, 0.9861], ["Si", 0.672, 0.3147, 0.6556], ["Si", 0.0323, 0.737, 0.7952], ["Si", 0.5164, 0.8047, 0.8118], ["Si", 0.1346, 0.6206, 0.9259], ["Si", 0.1887, 0.8491, 0.8665], ["O", 0.2691, 0.0089, 0.7701], ["O", 0.5384, 0.93, 0.8424], ["O", 0.3594, 0.4436, 0.8445], ["O", 0.4193, 0.8258, 0.772], ["O", 0.7229, 0.1957, 0.6827], ["O", 0.8752, 0.3776, 0.4745], ["O", 0.0984, 0.9441, 0.7114], ["O", 0.6992, 0.25, 0.513], ["O", 0.2417, 0.6592, 0.4968], ["O", 0.1869, 0.4317, 0.7736], ["O", 0.7279, 0.5487, 0.9582], ["Sc", 0.569, 0.3037, 0.8897], ["O", 0.4753, 0.2695, 0.5502], ["O", 0.7939, 0.7771, 0.4954], ["O", 0.5459, 0.2552, 0.9496], ["O", 0.474, 0.7129, 0.8512], ["O", 0.159, 0.8085, 0.5658], ["O", 0.9015, 0.8111, 0.801], ["O", 0.4934, 0.9984, 0.5147], ["O", 0.8611, 0.4736, 0.7373], ["O", 0.8347, 0.5135, 0.8782], ["O", 0.0623, 0.9171, 0.8818], ["O", 0.8925, 0.391, 0.9846], ["Si", 0.9233, 0.742, 0.6331], ["O", 0.6133, 0.8953, 0.6764], ["Si", 0.3785, 0.3713, 0.5311], ["O", 0.8815, 0.2185, 0.7539], ["Si", 0.3948, 0.0536, 0.8946], ["O", 0.1776, 0.0257, 0.9626], ["O", 0.1268, 0.1325, 0.4695], ["O", 0.623, 0.6308, 0.4756], ["O", 0.7077, 0.7166, 0.895], ["O", 0.0579, 0.7737, 0.6522], ["Si", 0.5582, 0.0657, 0.8176], ["Sc", 0.1584, 0.4205, 0.6185], ["Sc", 0.2118, 0.6387, 0.5603], ["O", 0.7082, 0.3751, 0.8022], ["O", 0.0261, 0.013, 0.5952], ["O", 0.3938, 0.9568, 0.6949], ["O", 0.3446, 0.8623, 0.9889], ["O", 0.1327, 0.1807, 0.7358], ["O", 0.8879, 0.0838, 0.8698], ["O", 0.324, 0.1666, 0.9191], ["Si", 0.3096, 0.3791, 0.7976], ["O", 0.6583, 0.2999, 0.6025], ["O", 0.4006, 0.5492, 0.6993], ["Si", 0.7798, 0.75, 0.7782], ["O", 0.4976, 0.0545, 0.7683], ["Si", 0.9678, 0.5005, 0.854], ["O", 0.5429, 0.356, 0.6798], ["Si", 0.1365, 0.1179, 0.6006], ["Si", 0.9332, 0.5772, 0.5545], ["O", 0.9947, 0.5702, 0.5043], ["O", 0.2947, 0.443, 0.5678], ["O", 0.781, 0.7624, 0.724]]}, "definitions": "The barrier for holes is the channel's valence edge less the insulator's, and that for electrons is the insulator's conduction edge less the channel's. By our own rule, the glass's valence edge passes over one filled level for every 20 anions, which in oxides usually puts it 0.2 to 0.7 eV under the highest, and with nitrogen can put it further. Its conduction edge passes over up to as many empty levels that are spread over fewer than ten atoms.", "run_times": ["r²SCAN and HSE06 on the channel's crystal in our DFT code (8 atoms): 26 s on 16 vCPUs (Intel Xeon).", "melt, quench and vibrations of the glass with PET-MAD, 6 runs (116 atoms): 1,742 to 3,213 s each on 4 vCPUs (AMD EPYC, Intel Xeon).", "r²SCAN relaxation of the glass in our DFT code, 6 runs (116 atoms): 104 to 599 s each on 16 vCPUs (AMD EPYC, Intel Xeon).", "levels of the glass in our DFT code, once with HSE06 and twice with dielectric-dependent PBE0, 6 runs (116 atoms): 260 to 508 s each on 16 vCPUs (AMD EPYC, Intel Xeon).", "melt and quench of the insulator on the channel with PET-MAD, 10 runs (220 atoms): 577 to 1,751 s each on 16 vCPUs (AMD EPYC, Intel Xeon).", "r²SCAN relaxation of the stack in our DFT code, 10 runs (220 atoms): 93 to 541 s each on 16 vCPUs (AMD EPYC, Intel Xeon)."]}